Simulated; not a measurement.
{"material": "W(110) on TeO₂(100) (paratellurite structure)", "family": "metal films on ceramics with which they would react", "design": {"metal": "W(110)", "substrate": "TeO2(100)"}, "interface": "W(110) on TeO₂(100) (paratellurite structure)", "metal_structure": "bcc", "model": "A clean film on a clean face, at 0 K. It is strained to a common cell with at least six of its atoms to a layer, and never to a smaller one or a multiple of that, even where the two lattices match, so it usually meets the face at many different sites. The work of adhesion is the work to part them, or twice the metal's surface energy if that is less. The contact angle follows from it by the Young–Dupré equation.", "method": "r²SCAN+rVV10 with PAW at 450 eV, in the DFT code. The learned potential PET-MAD searched for the face's reconstruction and the film's placing, and DFT relaxed the lowest that it found, with the ceramic's lower half held and the film's outer layers rigid. There is no dipole correction. Each material's crystal and surface energy, and an insulator's band edges, were calculated once beforehand, and aren't among this design's timed runs.", "check_against_measurements": {"summary": "This method failed its check. On 45 pairs that would react, changes in the work of adhesion were 1.3 J/m² from those of liquid drops, mostly read at second hand, where 0.45 was allowed and predicting none gives 0.94. Under half of the large changes had the right sign. The drops' works were divided by 0.78, for temperature. A real drop lies on the products of its reaction, while this film lies on the unreacted crystal. The angle was not scored, and the height and any barrier are unchecked.", "properties": {}}, "caution": "Some of these results are doubtful; see the notes after them.", "work_of_adhesion_J_per_m2": 3.66, "work_to_part_J_per_m2": 3.66, "work_to_part_before_sides_relax_J_per_m2": 9.72, "work_to_part_by_PET_MAD_J_per_m2": 1.86, "given_back_as_sides_relax_J_per_m2": {"film": 0.28, "ceramic": 5.78}, "contact_angle_degrees": 94, "metal_surface_energy_J_per_m2": 3.91, "ceramic_surface_energy_mean_of_both_faces_J_per_m2": 0.66, "first_layer_above_highest_ceramic_atom_angstrom": 1.11, "first_layer_to_nearest_ceramic_atom": {"W–Te": {"least_angstrom": 2.62, "mean_angstrom": 3.19, "film_atoms": 15, "film_atoms_near_the_least": 8, "near_means_within_angstrom": 0.35}, "W–O": {"least_angstrom": 1.9, "mean_angstrom": 2.19, "film_atoms": 15, "film_atoms_near_the_least": 13, "near_means_within_angstrom": 0.35}}, "in_the_top_angstrom_of_a_cell_of_the_bare_face": "1 Te and 3 O", "area_angstrom2": 109.6, "film_principal_strains": [0.0493, -0.0146], "angle_as_laid_between_film_shortest_in_plane_bond_and_face_shortest_repeat_degrees": 0.0, "k_mesh": [3, 2, 1], "electron_barrier_with_HSE06_edges_eV": 1.65, "ceramic_HSE06_gap_on_its_mesh_eV": 4.25, "barrier_range_over_the_middle_atoms_eV": 1.68, "barrier_definition": "The bulk's HSE06 conduction edge, lined up on the electrostatic potential at the slab's middle atoms, less the slab's r²SCAN+rVV10 Fermi level. The range is the span of those atoms' line-ups. That span is between single sites of a thin, relaxed slab, and isn't the mean's error. In 173 test designs the innermost atoms alone moved the mean by at most about 0.25 eV.", "bulk_HSE06_and_r2SCAN_edges_seconds_on_16_CPUs": 32, "crystals": ["TeO₂ is indexed in P41212, with a = 4.788 Å, c = 7.630 Å, as DFT relaxed it. It started from the Crystallography Open Database's entry 1530871, which PET-MAD relaxed first."], "structure_relaxed_by_PET_MAD": {"cell_angstrom": [[0.0, 7.63, 0.0], [-14.363, 0.0, 0.0], [0.0, 0.0, 29.019]], "elements": ["Te", "Te", "Te", "O", "O", "O", "O", "O", "O", "O", "O", "O", "O", "O", "O", "Te", "Te", "Te", "Te", "Te", "Te", "O", "O", "O", "O", "O", "O", "O", "O", "O", "O", "O", "O", "Te", "Te", "Te", "Te", "Te", "Te", "O", "O", "O", "O", "O", "O", "O", "O", "O", "O", "O", "O", "Te", "Te", "Te", "Te", "Te", "Te", "O", "O", "O", "O", "O", "O", "O", "O", "O", "O", "O", "O", "Te", "Te", "Te", "W", "W", "W", "W", "W", "W", "W", "W", "W", "W", "W", "W", "W", "W", "W", "W", "W", "W", "W", "W", "W", "W", "W", "W", "W", "W", "W", "W", "W", "W", "W", "W", "W", "W", "W", "W", "W", "W", "W", "W", "W", "W", "W", "W", "W", "W", "W", "W", "W", "W", "W", "W", "W", "W", "W", "W", "W", "W", "W", "W"], "positions_angstrom": [[-7.308, 5.615, 5.5], [-2.52, 5.615, 5.5], [-12.095, 5.615, 5.5], [-8.778, 4.493, 5.656], [-3.99, 4.493, 5.656], [-13.566, 4.493, 5.656], [-5.55, 2.267, 6.436], [-0.762, 2.267, 6.436], [-10.338, 2.267, 6.436], [-7.94, 7.189, 6.24], [-3.152, 7.189, 6.24], [-12.727, 7.189, 6.24], [-6.291, 5.097, 7.035], [-1.504, 5.097, 7.035], [-11.079, 5.097, 7.035], [-4.956, 3.647, 7.432], [-0.168, 3.647, 7.432], [-9.743, 3.647, 7.432], [-9.478, 0.07, 7.74], [-4.69, 0.07, 7.74], [-14.266, 0.07, 7.74], [-8.326, 1.454, 8.291], [-3.539, 1.454, 8.291], [-13.114, 1.454, 8.291], [-6.445, 3.333, 8.88], [-1.657, 3.333, 8.88], [-11.232, 3.333, 8.88], [-8.85, 6.246, 8.774], [-4.062, 6.246, 8.774], [-13.637, 6.246, 8.774], [-5.94, 0.489, 9.389], [-1.153, 0.489, 9.389], [-10.728, 0.489, 9.389], [-7.066, 1.908, 9.929], [-2.279, 1.908, 9.929], [-11.854, 1.908, 9.929], [-7.474, 5.724, 10.233], [-2.783, 5.72, 10.386], [-12.304, 5.752, 10.236], [-8.742, 4.243, 10.435], [-3.848, 4.08, 10.35], [-13.362, 4.149, 10.218], [-5.45, 2.16, 11.27], [-0.737, 2.297, 11.458], [-10.31, 2.252, 11.483], [-8.287, 6.767, 11.561], [-3.994, 6.031, 11.878], [-13.281, 6.606, 11.586], [-6.492, 4.692, 11.824], [-1.518, 4.925, 11.775], [-11.12, 4.95, 11.945], [-4.874, 3.776, 12.06], [0.064, 3.894, 12.104], [-9.631, 3.866, 12.163], [-9.169, 7.714, 13.313], [-4.034, 7.46, 13.499], [-14.58, 7.699, 13.218], [-7.803, 1.351, 13.108], [-2.75, 0.67, 12.495], [-13.16, 1.27, 13.255], [-4.809, 4.268, 14.922], [-0.582, 3.891, 14.018], [-10.361, 4.136, 14.916], [-8.464, 6.501, 14.704], [-2.88, 6.453, 14.747], [-14.073, 6.563, 14.758], [-3.848, 1.33, 14.918], [-1.047, 1.226, 14.763], [-9.652, 1.246, 14.89], [-6.809, 2.638, 14.598], [-2.256, 3.078, 14.519], [-12.296, 2.682, 14.648], [-12.36, 9.01, 16.98], [-11.45, 6.485, 17.028], [-10.461, 11.588, 16.694], [-15.275, 8.985, 16.76], [-14.226, 6.45, 16.648], [-13.379, 11.514, 16.944], [-18.175, 8.958, 16.826], [-17.154, 6.398, 16.698], [-16.248, 11.509, 17.033], [-20.986, 8.988, 16.963], [-20.086, 6.47, 17.017], [-19.14, 11.582, 16.688], [-9.511, 8.952, 16.733], [-22.822, 6.448, 16.639], [-21.996, 11.516, 16.974], [-11.41, 10.247, 19.093], [-10.449, 7.694, 19.061], [-9.498, 5.173, 19.073], [-14.302, 10.26, 19.081], [-13.393, 7.719, 19.083], [-12.391, 5.176, 19.059], [-17.197, 10.244, 19.088], [-16.205, 7.707, 19.0], [-15.258, 5.2, 19.096], [-20.039, 10.24, 19.102], [-19.078, 7.687, 19.074], [-18.116, 5.17, 19.077], [-22.946, 10.263, 19.078], [-22.007, 7.718, 19.082], [-21.007, 5.169, 19.071], [-12.392, 8.982, 21.284], [-11.435, 6.438, 21.284], [-10.477, 11.525, 21.284], [-15.265, 8.982, 21.284], [-14.307, 6.438, 21.284], [-13.35, 11.525, 21.284], [-18.137, 8.982, 21.284], [-17.18, 6.438, 21.284], [-16.222, 11.525, 21.284], [-21.01, 8.982, 21.284], [-20.052, 6.438, 21.284], [-19.095, 11.525, 21.284], [-9.52, 8.982, 21.284], [-22.925, 6.438, 21.284], [-21.967, 11.525, 21.284], [-11.434, 10.253, 23.519], [-10.477, 7.71, 23.519], [-9.52, 5.167, 23.519], [-14.307, 10.253, 23.519], [-13.35, 7.71, 23.519], [-12.392, 5.167, 23.519], [-17.18, 10.253, 23.519], [-16.222, 7.71, 23.519], [-15.265, 5.167, 23.519], [-20.052, 10.253, 23.519], [-19.095, 7.71, 23.519], [-18.137, 5.167, 23.519], [-22.925, 10.253, 23.519], [-21.967, 7.71, 23.519], [-21.01, 5.167, 23.519]]}, "structure_relaxed_by_DFT": {"cell_angstrom": [[0.0, 7.63, 0.0], [-14.363, 0.0, 0.0], [0.0, 0.0, 29.019]], "elements": ["Te", "Te", "Te", "O", "O", "O", "O", "O", "O", "O", "O", "O", "O", "O", "O", "Te", "Te", "Te", "Te", "Te", "Te", "O", "O", "O", "O", "O", "O", "O", "O", "O", "O", "O", "O", "Te", "Te", "Te", "Te", "Te", "Te", "O", "O", "O", "O", "O", "O", "O", "O", "O", "O", "O", "O", "Te", "Te", "Te", "Te", "Te", "Te", "O", "O", "O", "O", "O", "O", "O", "O", "O", "O", "O", "O", "Te", "Te", "Te", "W", "W", "W", "W", "W", "W", "W", "W", "W", "W", "W", "W", "W", "W", "W", "W", "W", "W", "W", "W", "W", "W", "W", "W", "W", "W", "W", "W", "W", "W", "W", "W", "W", "W", "W", "W", "W", "W", "W", "W", "W", "W", "W", "W", "W", "W", "W", "W", "W", "W", "W", "W", "W", "W", "W", "W", "W", "W", "W", "W"], "positions_angstrom": [[-7.308, 5.615, 5.5], [-2.52, 5.615, 5.5], [-12.095, 5.615, 5.5], [-8.778, 4.493, 5.656], [-3.99, 4.493, 5.656], [-13.566, 4.493, 5.656], [-5.55, 2.267, 6.436], [-0.762, 2.267, 6.436], [-10.338, 2.267, 6.436], [-7.94, 7.189, 6.24], [-3.152, 7.189, 6.24], [-12.727, 7.189, 6.24], [-6.291, 5.097, 7.035], [-1.504, 5.097, 7.035], [-11.079, 5.097, 7.035], [-4.956, 3.647, 7.432], [-0.168, 3.647, 7.432], [-9.743, 3.647, 7.432], [-9.478, 0.07, 7.74], [-4.69, 0.07, 7.74], [-14.266, 0.07, 7.74], [-8.326, 1.454, 8.291], [-3.539, 1.454, 8.291], [-13.114, 1.454, 8.291], [-6.445, 3.333, 8.88], [-1.657, 3.333, 8.88], [-11.232, 3.333, 8.88], [-8.85, 6.246, 8.774], [-4.062, 6.246, 8.774], [-13.637, 6.246, 8.774], [-5.94, 0.489, 9.389], [-1.153, 0.489, 9.389], [-10.728, 0.489, 9.389], [-7.066, 1.908, 9.929], [-2.279, 1.908, 9.929], [-11.854, 1.908, 9.929], [-7.304, 5.896, 10.245], [-2.535, 5.876, 10.195], [-12.001, 5.77, 10.017], [-8.413, 4.3, 10.678], [-3.649, 4.29, 10.628], [-13.172, 4.308, 10.554], [-5.58, 2.432, 11.414], [-0.628, 2.376, 11.203], [-10.47, 2.622, 11.289], [-8.042, 7.133, 11.376], [-3.206, 7.069, 11.399], [-12.823, 7.127, 11.122], [-6.061, 5.272, 11.792], [-1.209, 5.206, 11.81], [-10.857, 5.379, 11.639], [-4.781, 3.942, 12.17], [0.045, 3.862, 12.088], [-9.616, 4.003, 12.171], [-9.23, 8.12, 13.543], [-3.933, 8.292, 13.587], [-12.782, 7.27, 13.106], [-8.527, 2.052, 12.913], [-3.056, 2.029, 12.764], [-11.095, 0.668, 13.021], [-4.992, 6.784, 15.757], [-0.2, 4.89, 14.813], [-10.709, 6.682, 15.788], [-7.501, 8.422, 15.783], [-2.649, 7.739, 14.912], [-13.457, 6.972, 15.726], [-4.602, 1.971, 14.978], [-0.176, 1.683, 15.831], [-9.792, 1.288, 15.291], [-6.934, 4.204, 14.835], [-2.092, 4.128, 14.719], [-11.815, 3.659, 14.823], [-13.005, 10.099, 16.966], [-12.036, 7.578, 17.016], [-10.945, 12.691, 16.999], [-15.906, 10.223, 17.004], [-14.921, 7.667, 16.945], [-13.971, 12.76, 16.674], [-18.711, 10.158, 16.773], [-17.727, 7.548, 16.828], [-16.849, 12.714, 17.124], [-21.626, 10.132, 17.008], [-20.64, 7.559, 17.085], [-19.633, 12.696, 16.927], [-10.195, 10.185, 16.851], [-23.478, 7.648, 16.822], [-22.575, 12.682, 17.047], [-12.047, 11.435, 19.12], [-11.064, 8.903, 19.105], [-10.115, 6.361, 19.162], [-14.889, 11.449, 19.101], [-13.981, 8.89, 19.152], [-12.998, 6.349, 19.114], [-17.81, 11.435, 19.174], [-16.856, 8.9, 19.107], [-15.851, 6.371, 19.162], [-20.641, 11.413, 19.126], [-19.677, 8.885, 19.099], [-18.728, 6.345, 19.185], [-23.535, 11.422, 19.146], [-22.605, 8.881, 19.13], [-21.613, 6.341, 19.14], [-13.005, 10.17, 21.348], [-12.047, 7.626, 21.348], [-11.09, 12.713, 21.348], [-15.877, 10.17, 21.348], [-14.92, 7.626, 21.348], [-13.962, 12.713, 21.348], [-18.75, 10.17, 21.348], [-17.792, 7.626, 21.348], [-16.835, 12.713, 21.348], [-21.622, 10.17, 21.348], [-20.665, 7.626, 21.348], [-19.707, 12.713, 21.348], [-10.132, 10.17, 21.348], [-23.538, 7.626, 21.348], [-22.58, 12.713, 21.348], [-12.047, 11.442, 23.583], [-11.09, 8.898, 23.583], [-10.132, 6.355, 23.583], [-14.92, 11.442, 23.583], [-13.962, 8.898, 23.583], [-13.005, 6.355, 23.583], [-17.792, 11.442, 23.583], [-16.835, 8.898, 23.583], [-15.877, 6.355, 23.583], [-20.665, 11.442, 23.583], [-19.707, 8.898, 23.583], [-18.75, 6.355, 23.583], [-23.538, 11.442, 23.583], [-22.58, 8.898, 23.583], [-21.622, 6.355, 23.583]]}, "notes_on_the_results": {"warnings": ["This interface has reacted: the film has pulled 5 O and 2 Te out of place, breaking each one's shortest bond to the ceramic. So these works are not those of an intact interface.", "The ceramic's top, from which the height is taken, is at its highest O, and 1.29 Å above the bare face's. Of the atoms in its outer 1 Å, 9 of 9 O have risen by 0.61 to 2.23 Å and 4 of 4 Te have risen by 0.17 to 1.00 Å.", "Relaxed from where they part, the two sides would give 4.81 J/m². The work to part is less, since a side lies lower when it's relaxed as it was first made.", "The ceramic itself would cleave for less than the work of adhesion, at 1.31 J/m².", "By PET-MAD's energies of known phases, these two would react, by 0.84 eV an atom. This is their contact before any new phase has grown."]}, "run_times": ["search of a film's placings with PET-MAD (132 atoms): 253 s on 16 vCPUs (AMD EPYC).", "r²SCAN+rVV10 relaxation of a slab, 11 runs (60 to 132 atoms): 56 to 4,928 s each on 16 vCPUs (AMD EPYC, Intel Xeon).", "r²SCAN+rVV10 levels of a slab (132 atoms): 95 s on 16 vCPUs (Intel Xeon)."]}